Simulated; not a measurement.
{"formula": "Ta2O5", "space_group": "C2/c", "property": "core-level shift in X-ray photoemission", "of": {"line": "Ta 4f", "reference": "tantalum, in space group 229"}, "method": {"name": "r²SCAN without spin–orbit coupling, with a core electron taken out of one atom in a supercell of 84 atoms, and the valence electrons relaxed (ΔSCF). Our own script subtracts the reference crystal's result", "program": "VASP 6.6.1, with our DFT code and pydefect 0.10.1 for a charged supercell's images", "known_error": "In our tests on 16 lines of oxides with a gap, 11 shifts were 0.4 to 1.5 eV above the measured ones, by 1.1 on average, and the others, which were Ti's and those of the narrow-gap Bi₂O₂Se, were up to 0.8 below them."}, "notes": ["The hole leaves the supercell charged. The screening part includes a correction of +0.40 eV for its periodic images, with the electrons' permittivity of 4.8 to 5.7 that our DFT code gives in r²SCAN.", "Counted from the valence band's top, as the known error's measurements of such crystals are too, a shift tells as much of that top as of the atom's charge. Counted from the Fermi level, as most spectra are, the line would lie higher by up to that top's real distance from the conduction band. The top is r²SCAN's, whose error differs between kinds of state, so a small shift between two crystals with unlike tops may be the functional's.", "A positive shift is a higher binding energy than the reference's. The initial-state part is from the level's depth in the ground state, and the screening part is positive where the hole is screened less well than in the reference. Satellites, vibrations and surfaces are left out.", "The level's depth is from the crystal's own cell, and the screening part from two runs of the supercell with the same settings, with the hole and without. There the hole's atom is a species of its own, and the others may have softer PAW files.", "The reference was calculated at its measured structure.", "The remaining notes are on the crystal's structure and ground state.", "In a wide-gap oxide of Ti, V, Nb, Ta, Mo or W, the gap in r²SCAN is typically 0 to 15% below the measured edge of absorption, by our tests."], "values": {"binding_energy_from_the_valence_band_top_eV": 23.54, "binding_energy_shift_eV": 1.94, "initial_state_part_eV": 0.17, "screening_part_eV": 1.77, "counted_from": "the valence band's top", "reference_counted_from": "the Fermi level"}, "structure": {"cell": {"a": 12.82, "b": 4.867, "c": 5.534, "beta": 103.83}, "sites": [["Ta", "8f", 0.1403, 0.2463, 0.2653], ["O", "4e", 0, 0.1032, 0.25], ["O", "8f", 0.1103, 0.4452, 0.975], ["O", "8f", 0.2049, 0.0707, 0.6276]], "relaxed_in": "r²SCAN", "starting_structure": "a calculated one from the Open Quantum Materials Database"}, "ground_state": {"method": "r²SCAN", "program": "our DFT code", "energy_above_hull_meV_per_atom": 0, "magnetic_order": "none"}, "run_times": {"this_property": ["Our DFT code, r²SCAN DFPT permittivity and Born charges with their ground state (14 atoms, 60 k-points, 60-point k-mesh for the density and further k-points of its own for the field's response): 10 s on 16 vCPUs (AMD EPYC).", "pydefect, image-charge correction: 1 s on 4 vCPUs (AMD EPYC).", "Its runs, timed or not, include those on its reference."]}}